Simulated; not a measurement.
{"formula": "Sr3Mg2Zn4", "space_group": "C2/m", "property": "relaxed structure and formation energy", "method": {"name": "r²SCAN", "program": "dft", "known_error": "On alloys and other crystals with few anions or none in our tests, it missed measured formation enthalpies by 0.05 eV per atom and volumes by 1.5% on average. Its competing phases and elements may have used any of our builds. Put on one zero, their energies agreed within 0.13 meV per atom in nine of ten, but about one magnetic run in fifty ended in another state."}, "notes": ["A learned potential took the relaxation's first steps, and DFT finished it. No distortion of lower symmetry was looked for, except any that an order of spins or orbitals brings, so the crystal may be unstable against one.", "The hull is built from a list of measured and predicted phases of these elements, in the same method. Most of those were relaxed by a learned potential and then loosely by DFT, which in a few left the potential's cell as it was.", "The states at the Fermi level are averaged over about 0.1 eV.", "A label such as Sr1 counts that element's sites, in the structure's order.", "The formation energy is relative to fcc Sr (ferromagnetic in r²SCAN, unlike the real metal; the moments lower that metal by about 8 meV per Sr atom), hcp Mg and hcp Zn.", "Our list of phases has no other structure of this formula, so none was compared."], "values": {"formation_energy_eV_per_atom": -0.158, "energy_above_hull_meV_per_atom": 43, "cohesive_energy_eV_per_atom": 1.79, "band_gap_eV": 0.0, "states_at_fermi_level_per_eV_per_atom": 0.66, "unenhanced_sommerfeld_coefficient_mJ_per_K2_per_mol_of_atoms": 1.57, "density_g_per_cm3": 3.88, "volume_Å3_per_atom": 27.25, "magnetic_order": "none", "dimensions_of_bonding": 3, "is_polar": false, "nearest_neighbours_Å": {"Zn–Zn": 2.68, "Mg–Zn": 2.86, "Sr–Zn": 3.09}, "neighbours": {"Sr1": "8 Zn (2 at 3.52, 4 at 3.60 and 2 at 3.70 Å) and 4 Mg at 3.93 Å", "Sr2": "7 Zn at 3.09 to 3.34 Å, 4 Mg (1 at 3.49, 2 at 3.50 and 1 at 3.61 Å) and 1 Sr at 3.87 Å", "Mg": "4 Zn (2 at 2.86, 1 at 2.92 and 1 at 2.93 Å), 6 Sr at 3.49 to 3.93 Å and 2 Mg at 3.54 Å", "Zn1": "1 Zn at 2.68 Å, 3 Mg (2 at 2.86 and 1 at 2.92 Å) and 5 Sr (2 at 3.30, 2 at 3.34 and 1 at 3.70 Å)", "Zn2": "2 Zn at 2.71 Å, 1 Mg at 2.93 Å and 6 Sr at 3.09 to 3.60 Å"}, "lowest_mixture_of_other_formulas": [{"formula": "SrZn2", "space_group": "Imma", "share_of_atoms": 0.667, "formation_energy_eV_per_atom": -0.246, "structure_is_from": "the Materials Project"}, {"formula": "SrMg2", "space_group": "P6_3/mmc", "share_of_atoms": 0.333, "formation_energy_eV_per_atom": -0.111, "structure_is_from": "the Materials Project"}], "energy_above_that_mixture_meV_per_atom": 43}, "structure": {"cell": {"a": 12.3, "b": 4.685, "c": 9.137, "beta": 111.31}, "sites": [["Sr", "2a", 0, 0, 0], ["Sr", "4i", 0.373, 0, 0.2983], ["Mg", "4i", 0.3214, 0, 0.6495], ["Zn", "4i", 0.0794, 0, 0.431], ["Zn", "4i", 0.2653, 0, 0.935]], "relaxed_in": "r²SCAN", "before_relaxation": {"source": "a calculated one from the Alexandria database", "space_group": "C2/m", "cell": {"a": 12.403, "b": 4.678, "c": 9.29, "beta": 111.86}, "sites": [["Sr", "2a", 0, 0, 0], ["Sr", "4i", 0.373, 0, 0.3011], ["Mg", "4i", 0.3239, 0, 0.6533], ["Zn", "4i", 0.0802, 0, 0.4276], ["Zn", "4i", 0.2681, 0, 0.935]]}}, "notes_on_the_results": {"notes": ["The relaxed crystal is itself among the listed phases, one from Alexandria.", "No lower state came from starting with parallel spins."]}, "run_times": {"relaxation_and_ground_state": ["The learned potential PET-MAD, first guess at the structure, which DFT may not use (9 atoms): 13 s on 4 vCPUs (AMD EPYC).", "r²SCAN single point, 4 runs (9 atoms): from 13 s (120 k-points, light settings) to 23 s (120 k-points, spin-polarised, light settings) on 4 vCPUs (AMD EPYC), summing to 76 s.", "r²SCAN single point (9 atoms, 450 k-points): 11 s on 16 vCPUs (AMD EPYC).", "r²SCAN relaxation (9 atoms, 180 k-points, 5 steps): 15 s on 16 vCPUs (AMD EPYC).", "r²SCAN single point with band energies (9 atoms, 240 k-points, bands at 282 k-points): 26 s on 16 vCPUs (AMD EPYC).", "Together these used 20 vCPU-minutes."]}}